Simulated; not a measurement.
{"formula": "LaOCl", "space_group": "P4/nmm", "property": "the band gap in LAK, TASK, mTASK or HLE17, semilocal stand-ins for a hybrid", "method": {"name": "a meta-GGA made for gaps, starting from the crystal as relaxed in r²SCAN", "program": "VASP 6.6.1", "settings": {"functional": "TASK"}, "run_in": "TASK", "in_general": "Each meta-GGA is self-consistent on the ground state's structure and magnetic order, without spin–orbit coupling. Against measured gaps, our mean signed errors for s–p semiconductors and for insulators over 4.5 eV were: TASK +0.1 and −0.5 eV, mTASK +0.4 and +0.5, LAK −0.2 and −2.4, HLE17 −0.3 and −1.7, and r²SCAN −0.6 and −2.5. All were low for oxides with empty d shells, and TASK averaged −0.7 in oxides and fluorides. VASP gives the levels, and our own scripts find the band edges. Any check in GPAW calls Libxc through a wrapper of our own for LAK and HLE17, and makes some of its PAW files afresh."}, "values": {"band_gap_in_TASK_in_eV": 5.46, "excess_of_the_least_direct_gap_over_the_band_gap_in_TASK_in_eV": 0.03}, "structure": {"origin_choice": 2, "cell": {"a": 4.119, "c": 6.947}, "sites": [["La", "2c", 0.25, 0.25, 0.1744], ["O", "2a", 0.75, 0.25, 0], ["Cl", "2c", 0.25, 0.25, 0.6317]], "relaxed_in": "r²SCAN", "starting_structure": "a measured one from the Crystallography Open Database"}, "notes_on_the_results": {"notes": ["Band gap in TASK, by VASP, on the structure that r²SCAN gave: 5.46 eV, indirect, from a point near k = (0.23, 0, 0.5) to Γ. The least direct gap is 5.49 eV, at Γ. Here k is in the reciprocal axes of the conventional cell.", "Band gap in r²SCAN itself, by our DFT code in the ground state: 4.56 eV, direct, at Γ."]}, "run_times": {"this_calculation": ["VASP, TASK ground state and band-edge search (6 atoms, 72 k-points): 2.0 min on 16 vCPUs (Intel Xeon)."]}}